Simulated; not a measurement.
{"formula": "YNb4S8", "space_group": "P6_3/mmc", "property": "band gap", "method": {"name": "HSE06, without phonons or spin–orbit coupling", "program": "dft", "known_error": "In our tests HSE06 left no gap in two magnets that are measured to have one of about 1 eV or more."}, "notes": ["The calculation keeps the crystal's symmetry, so it could miss a gap that needs orbitals or charges to order, or atoms to pair.", "An atomic sphere holds only a third to three quarters of a 4d or 5d ion's spin."], "caution": "Some of these results are doubtful; see the notes after them.", "values": {"band_gap_eV": 0.0, "sizes_of_the_largest_moments_within_atomic_spheres_μB": {"Nb": 0.15}}, "structure": {"cell": {"a": 6.727, "c": 13.725}, "sites": [["Y", "2a", 0, 0, 0], ["Nb", "2b", 0, 0, 0.25], ["Nb", "6h", 0.494, 0.988, 0.25], ["S", "4f", "1/3", "2/3", 0.1344], ["S", "12k", 0.1685, 0.337, 0.6369]], "relaxed_in": "r²SCAN", "starting_structure": "a guess, made by putting other elements into another crystal's structure, and relaxing or resizing it with learned potentials"}, "ground_state": {"method": "r²SCAN", "program": "dft", "energy_above_hull_meV_per_atom": 0, "band_gap_eV": 0.0, "magnetic_order": "ferromagnetic", "kind_of_order_is_decided_in_this_method": false}, "notes_on_the_results": {"notes": ["It isn't counted as a half-metal in HSE06: the minority spin has a gap of 0.22 eV, but the Fermi level lies at or beyond its upper edge.", "HSE06's run for the gap ends with other moments than the ground state's: the net moment per formula unit goes from 0.48 to 0.88 μB.", "The remaining notes are on the crystal's structure and ground state.", "The magnetic order is undecided, since the lowest states are too close to rank with confidence. DFT often gives a metal weak moments that the real one lacks, so this one's may not be real.", "The ground state's Fermi level lies about 0.8 eV below a gap of about 0.5 eV, with 2 holes between them for every 26 atoms."]}, "run_times": {"this_property": ["HSE06 single point with band energies, 2 runs (26 atoms, 32 k-points, bands at 2 k-points, spin-polarised): 81 s to 2.0 min each on 32 vCPUs (AMD EPYC).", "PBEsol+U single point, 4 runs (26 atoms, 18 k-points, spin-polarised): 20 to 48 s each on 4 vCPUs (AMD EPYC), summing to 2.3 min.", "PBEsol+U search for the lowest filling of the orbitals (26 atoms, 18 k-points, spin-polarised, light settings): 2.4 min on 4 vCPUs (AMD EPYC).", "Together these used 2.1 vCPU-hours."]}}